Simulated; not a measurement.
{"formula": "Ba5Sb4", "space_group": "Cmce", "property": "Mössbauer parameters", "of": {"nucleus": "121Sb"}, "method": {"name": "r²SCAN+rVV10", "program": "dft", "known_error": "In our tests its isomer shifts missed 16 measured ones by 0.5 mm/s on average, and its quadrupole couplings missed 83 measured ones of various elements, three of them Sb's, by 10% in the median."}, "notes": ["The parameters are for atoms at rest. Velocities are for the γ ray of 37.13 keV. The coupling is eQVzz, for the ground level's tabulated quadrupole moment Q of −543 mb (Stone, IAEA, INDC(NDS)-0833, 2021). A site's number counts its element's sites in the structure's order.", "The isomer shift is against InSb, from the density at the nucleus by a straight line that is fitted to the measured shifts of 16 sites. In our tests that line put InSb itself at +0.47 mm/s, and not at zero. How well it ranks similar crystals hasn't been tested.", "Spin–orbit coupling is left out, which can move the gradients at and beside Sb. In our tests it moved some heavy elements' by next to nothing, and Bi's in Bi₂Se₃ by over half."], "caution": "The crystal's structure or ground state is in some doubt; see the notes after the results.", "structure": {"cell": {"a": 17.788, "b": 9.055, "c": 9.102}, "sites": [["Ba", "4a", 0, 0, 0], ["Ba", "16g", 0.1462, 0.1697, 0.3342], ["Sb", "8d", 0.1987, 0, 0], ["Sb", "8f", 0, 0.1129, 0.6127]], "relaxed_in": "r²SCAN+rVV10", "starting_structure": "a measured one from the Crystallography Open Database"}, "values": {"sites": {"Sb1": {"isomer_shift_mm_per_s": 1.13, "quadrupole_coupling_mm_per_s": -0.71, "Vzz_1e21_V_per_m2": 1.61, "asymmetry": 0.66, "Vzz_axis": "at 38° to its shortest bond (to Ba)"}, "Sb2": {"isomer_shift_mm_per_s": 0.6, "quadrupole_coupling_mm_per_s": -19.75, "Vzz_1e21_V_per_m2": 45.0, "asymmetry": 0.02, "Vzz_axis": "towards a neighbouring Sb"}}, "mean_isomer_shift_mm_per_s": 0.87}, "ground_state": {"method": "r²SCAN+rVV10", "program": "dft", "energy_above_hull_meV_per_atom": 0, "magnetic_order": "none"}, "notes_on_the_results": {"notes": ["By Löwdin's projections, Sb1's valence shell holds 1.52 s and 3.98 p electrons, of which the p orbital along the axis of Vzz holds 1.33 electrons, and the two across it 1.33 each on average; Sb2's valence shell holds 1.57 s and 3.77 p electrons, of which the p orbital along the axis of Vzz holds 0.93 electrons, and the two across it 1.42 each on average. These counts move charge from anions to cations, so they compare only between sites with like neighbours, and to about 0.03 electron. In our tests such counts followed large changes of a gradient, but not always those of about 10%. In a few test crystals an s electron was worth about −19 mm/s of shift, and a p electron +1.", "The remaining notes are on the crystal's structure and ground state.", "In r²SCAN+rVV10, a gap as narrow as this crystal's is often half the real one, or less."]}, "run_times": {"this_property": ["r²SCAN+rVV10 single point with electric field gradients (18 atoms, 72 k-points): 18 s on 16 vCPUs (AMD EPYC).", "r²SCAN+rVV10 single point (18 atoms, 72 k-points): 19 s on 16 vCPUs (AMD EPYC).", "Together these used 9.9 vCPU-minutes."]}}